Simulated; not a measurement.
{"formula": "Sc2CuAl", "space_group": "Amm2", "property": "magnetic ground state among collinear orders", "method": {"name": "r²SCAN", "program": "dft", "known_error": "On metals with no moment on V to Ni or in an f shell in our tests, it told rightly whether a magnet has a net moment or is an antiferromagnet in 4 of 7, gave moments to 7 of 18 that have no magnetic order, and made weak magnets' moments several times too large. Its competing phases and elements may have used any of our builds. Put on one zero, their energies agreed within 0.13 meV per atom in nine of ten, but about one magnetic run in fifty ended in another state."}, "notes": ["The moments are spins alone, and a site's is that within a sphere whose radius is about 0.4 of its atom's shortest bond.", "A label such as Sc1 counts that element's sites, in the structure's order.", "The polarisation is averaged over about 0.1 eV."], "caution": "Some of these results are doubtful; see the notes after them.", "structure": {"cell": {"a": 4.254, "b": 3.356, "c": 10.655}, "sites": [["Sc", "2a", 0, 0, 0], ["Sc", "2b", 0.5, 0, 0.3115], ["Cu", "2a", 0, 0, 0.725], ["Al", "2b", 0.5, 0, 0.5904]], "relaxed_in": "r²SCAN", "starting_structure": "a calculated one from the Alexandria database"}, "values": {"magnetic_order": "ferromagnetic", "kind_of_order_is_decided_in_this_method": false, "net_moment_μB_per_formula_unit": 0.54, "magnetisation_T": 0.083, "site_moments_μB": {"Sc1": 0.14, "Sc2": 0.14}, "spin_polarisation_at_fermi_level_percent": 26, "list_of_orders": [{"order": "no moments", "energy_meV_per_magnetic_atom": -0.2}, {"order": "parallel spins", "energy_meV_per_magnetic_atom": 0}]}, "ground_state": {"method": "r²SCAN", "program": "dft", "energy_above_hull_meV_per_atom": 74}, "notes_on_the_results": {"notes": ["By their coarse meshes of k-points, the list's energies can be several meV off.", "Another structure of this formula, one from Alexandria in space group P4/mmm, lies 61 meV per atom below the crystal.", "The magnetic order is undecided, since the lowest states are too close to rank with confidence. One of them has no moments, and the values are for another. DFT often gives a metal weak moments that the real one lacks, so this one's may not be real.", "This is the lowest state found from seven collinear starts. The list's distances and energies, per Sc, are from rougher runs with fewer k-points, on the structure relaxed from parallel spins. With the two compared states relaxed and with the full k-points, the best other state lies 2.5 meV per Sc higher."]}}